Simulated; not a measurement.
{"property": "formation energy and charge levels of a defect in a 2D semiconductor or insulator", "host": "monolayer WSi₂N₄ (MoSi₂N₄ type (α₁))", "formula": "WSi2N4", "defect": "Te on an inner site of N", "symbol": "Te_N(inner)", "series": ["Atoms on an inner site of N, in monolayer WSi₂N₄, with what is put in changing", "Monolayers with Te on the site of an anion, with the host changing"], "method": "Plane-wave PAW DFT in our DFT code, on a free-standing monolayer that repeats only in its plane, with no symmetry and no vibrations. r²SCAN+rVV10 made 72 rough relaxations in a cell of 112 sites at one k-point, from different sites, remade bonds, random moves and net spins, and from the lowest neutral shapes among 120 relaxations in a learned potential. The search had no starts from the learned potential PET-MAD. In 3,051 other cases its starts gave a neutral form over 0.1 eV (4% of a typical gap) below the other first starts' in 1.0%, and such a form of another defect in 2.4%. That test covered only neutral states. r²SCAN+rVV10 relaxed the lowest few at each charge in the main cell of 252 sites at Γ, and HSE06, which has no dispersion here, relaxed the lowest few of those, and each charge's shape at the next. r²SCAN+rVV10 also tried HSE06's lowest. rev-vdW-DF2 relaxed only r²SCAN+rVV10's lowest, or failing that HSE06's. Each of these three functionals has its own lattice, which is held. Forces were brought under 0.025 eV/Å. The charges from −2 to +2 were tried. The screened hybrid is a single point on HSE06's structure. It is r²SCAN with a share of exact exchange that follows the sheet's calculated screening, from 11% at short range to 100% at long range. Spin–orbit coupling is only in the values that name it, which are single points with any moment along the normal. Each listed charge's lowest state in the main cell was tested by our DFT code's search for lower electronic states. A charged cell is corrected to a lone defect by our own form of the dielectric-slab correction (after Komsa and others, Phys. Rev. X 4, 031044), with r²SCAN+rVV10's static polarisabilities and the far atoms' potentials.", "lab_check_and_known_error": "This kind missed its lab check for levels, sites and ionisation energies, and passed it for the type of doping. The levels were measured by tunnelling in Mo and W dichalcogenides on substrates, while these sheets are free, and are themselves uncertain by 0.1 to 0.35 eV. With spin–orbit shifts added, HSE06's one-electron levels missed 21 measured depths by 0.30 eV on average (14% of the gap, against a mark of 10%), mostly by being shallower, and ordered 87% of clearly different pairs rightly. Its charge transition levels missed 12 by 0.29 eV (15%), the screened hybrid's by 0.27 (14%), and both ordered only 55% rightly. HSE06 had the measured type of doping in 24 of 26 cases, and the site, shape or spin in 10 of 14, some of them measured on thicker crystals, and two hosts' ionisation energies missed by 3% on average. Before doubtful measurements were set aside those were 25 of 29, 10 of 15 and, for three hosts, 6%. No formation energy was checked against a measurement. In r²SCAN+rVV10, and mostly in Mo and W dichalcogenides, a cell about twice as large moved formation energies and levels by 0.02 eV on average (under 1% of the mean energy or gap), though a shallow carrier's can move by 0.2. In that functional VASP repeated 49 formation energies to 0.02 eV on average (0.7% of their mean size), and 99 levels to under 0.01 eV (0.3% of the gap). In 59 cases from across this kind, a search with three times the starts found an HSE06 state that was over 0.1 eV lower (4% of a typical gap) at 10 of 195 charges, by up to 0.85 eV, though at none in a Mo or W dichalcogenide.", "definitions": "A defect counts as named while its guests stay near their sites and no other atom leaves its own by most of a bond. Other defects of the same atoms, such as swaps, weren't searched in full. Charge transition levels are thermodynamic, between the lowest shapes and spins found at each charge, and include the weakly screened energy of charging a sheet in vacuum. Of the band gaps, only the screened hybrid's and G₀W₀'s have that energy too, so a level just beyond another method's edge (a negative depth) can be inside a free sheet's gap. The screened hybrid's depths can be a few tenths of an eV too large, as its gap is mostly wider than G₀W₀'s and lacks spin–orbit coupling. A substrate or a dielectric would narrow the gap, and make donors and acceptors shallower. A carrier spreads over the cell if its mean weight on the outer half of the atoms is over 60% of that on all. A charge that is only such a carrier isn't counted, and a method that doesn't hold a charge has no value for its levels. A defect that is positive at mid-gap acts as a donor, and one that is negative as an acceptor, while a neutral one may still be a deep trap. There two charges are given where a level lies within 0.1 eV, and a neutral defect's spread carrier counts as given up. The screening length is 2π times the in-plane polarisability. One-electron levels are Kohn–Sham eigenvalues above that method's valence band, aligned by the far atoms with no charge correction. They're among the ten bands on either side of the last filled one, less those that spread over the cell. Without spin or spin–orbit coupling each holds two electrons. HSE06's solid reservoirs have r²SCAN+rVV10's cells, which are scaled to its own minimum unless they hold layers, chains or molecules. In a limit that is rich in one of the host's elements, the monolayer sets the other's, and no further compound is considered. A method in which the monolayer is unstable against its elements has no such limits. Heights count from the bent sheet, and nearest atoms are in Å from the defect's middle, with z along the normal. Moments are Hirshfeld's. A small v is a vacancy.", "notes": ["At the charge +2, r²SCAN+rVV10 didn't hold a further hole at the defect.", "At the charge -2, r²SCAN+rVV10 didn't hold a further electron at the defect.", "In the screened hybrid the charge +1 is stable over less than 0.15 eV, which is within the method's error."], "host_values": {"lattice_constants_Å": {"HSE06": [2.889], "r²SCAN+rVV10": [2.892], "rev-vdW-DF2": [2.907]}, "bonds_in_HSE06_Å": {"Si–N": [1.73, 1.74], "W–N": [2.08]}, "band_gap_eV": {"HSE06": 2.64, "screened hybrid": 3.26, "r²SCAN+rVV10": 2.24, "rev-vdW-DF2": 2.08, "r²SCAN+rVV10 with spin–orbit coupling": 2.23, "G₀W₀ from r²SCAN, on HSE06's structure": 3.07}, "valence_band_from_the_vacuum_eV": {"HSE06": -5.48, "screened hybrid": -5.79, "r²SCAN+rVV10": -5.22, "rev-vdW-DF2": -5.35, "r²SCAN+rVV10 with spin–orbit coupling": -5.22}, "static_screening_length_in_r²SCAN+rVV10_Å": 46.8, "formation_energy_eV_per_formula_unit": {"HSE06": -7.08, "r²SCAN+rVV10": -7.95, "rev-vdW-DF2": -7.24}}, "formation_energy_when_neutral_eV": {"from solid Te (P3_121) and N₂ gas": {"HSE06": 8.68, "r²SCAN+rVV10": 8.95, "rev-vdW-DF2": 8.35}}, "charge_with_the_Fermi_level_at_mid_gap": {"HSE06": "-1", "screened hybrid": "-1", "r²SCAN+rVV10": "-1", "rev-vdW-DF2": "-1"}, "charges_stable_within_the_gap": {"HSE06": [0, -1], "screened hybrid": [1, 0, -1]}, "charge_transition_levels": [{"transition": "(+1/0)", "caution": "Some of these results are doubtful; see the notes after them.", "from_the_vacuum_eV": {"HSE06": -5.64, "screened hybrid": -5.69, "r²SCAN+rVV10": -5.7, "rev-vdW-DF2": -5.85, "r²SCAN+rVV10 with spin–orbit coupling": -5.7}, "above_the_valence_band_eV": {"HSE06": -0.16, "screened hybrid": 0.1, "r²SCAN+rVV10": -0.48, "rev-vdW-DF2": -0.5, "r²SCAN+rVV10 with spin–orbit coupling": -0.49}, "below_the_conduction_band_eV": {"HSE06": 2.79, "screened hybrid": 3.16, "r²SCAN+rVV10": 2.72, "rev-vdW-DF2": 2.58, "r²SCAN+rVV10 with spin–orbit coupling": 2.72}, "notes_on_the_results": {"caution": ["At the charge +1 the carrier is lower when spread over the cell in r²SCAN+rVV10, where a higher state that holds it is counted."]}}, {"transition": "(0/-1)", "from_the_vacuum_eV": {"HSE06": -4.58, "screened hybrid": -4.44, "r²SCAN+rVV10": -4.5, "rev-vdW-DF2": -5.02, "r²SCAN+rVV10 with spin–orbit coupling": -4.5}, "above_the_valence_band_eV": {"HSE06": 0.91, "screened hybrid": 1.35, "r²SCAN+rVV10": 0.72, "rev-vdW-DF2": 0.33, "r²SCAN+rVV10 with spin–orbit coupling": 0.71}, "below_the_conduction_band_eV": {"HSE06": 1.73, "screened hybrid": 1.91, "r²SCAN+rVV10": 1.52, "rev-vdW-DF2": 1.75, "r²SCAN+rVV10 with spin–orbit coupling": 1.51}}], "agreement_of_the_methods": "HSE06, r²SCAN+rVV10 and rev-vdW-DF2 agree on the sign of the formation energy from the elements, and span 0.60 eV, or 7% of the largest. HSE06, screened hybrid, r²SCAN+rVV10 and rev-vdW-DF2 agree on its charge at mid-gap. From the vacuum, the 4 functionals' (+1/0) levels span 0.21 eV, or 8% of HSE06's gap. From the vacuum, the 4 functionals' (0/-1) levels span 0.58 eV, or 22% of HSE06's gap.", "states": [{"charge": 1, "method": "HSE06", "net_spin_μB": 0, "structure": "One Si lies 0.88 Å outwards from a site of Si, with 3 N at 1.76 Å and 1 Te at 2.29 Å. One Te lies 0.33 Å outwards from a site of N, with 1 Si at 2.29 Å and 3 W at 2.44 Å. From it, that site's other neighbours are 1 N at 2.86 Å. Those two sites are 1.74 Å apart, one above the other.", "Bader_charges_e": ["Si +3.02", "Te -0.45"], "one_electron_levels_in_the_gap_eV": {"HSE06": ["1.56: empty, 61% on Si, 35% on N"], "r²SCAN+rVV10 with spin–orbit coupling": ["1.04 (×2): empty"]}, "charge_correction_eV": 1.18, "nearest_atoms": ["Si 0.00 0.00 3.88", "Te 0.00 0.00 1.58", "N -1.52 -0.88 3.78", "N 1.52 -0.88 3.78", "N 0.00 1.76 3.78", "W 0.00 -1.78 -0.09", "W -1.54 0.89 -0.09", "W 1.54 0.89 -0.09", "N 0.00 0.00 -1.28", "N -1.45 2.52 1.27", "N 1.46 -2.51 1.27", "N 2.90 -0.01 1.27", "N 1.45 2.52 1.27", "N -2.90 -0.01 1.27", "N -1.46 -2.51 1.27", "Si -1.46 2.52 3.03", "Si 1.46 -2.52 3.03", "Si 2.91 0.00 3.03", "Si 1.46 2.52 3.03", "Si -2.91 0.00 3.03", "Si -1.46 -2.52 3.03"]}, {"charge": 0, "method": "HSE06", "net_spin_μB": 1, "structure": "One Si lies 1.25 Å outwards from a site of Si, with 3 N at 1.86 Å and 1 Te at 2.55 Å. One Te lies 0.44 Å outwards from a site of N, with 3 W at 2.49 Å and 1 Si at 2.55 Å. From it, that site's other neighbours are 1 N at 2.96 Å. Those two sites are 1.74 Å apart, one above the other.", "largest_moments_μB": ["Si 0.65", "N 0.07", "N 0.07", "N 0.07"], "Bader_charges_e": ["Si +2.31", "Te -0.23"], "one_electron_levels_in_the_gap_eV": {"HSE06": ["1.83: down, empty, 65% on Si, 31% on N"], "r²SCAN+rVV10 with spin–orbit coupling": ["1.52: empty"]}, "nearest_atoms": ["Si 0.00 0.00 4.26", "Te 0.00 0.00 1.71", "N 0.00 1.79 3.76", "N -1.55 -0.89 3.76", "N 1.55 -0.90 3.76", "W 0.00 -1.75 -0.06", "W -1.52 0.88 -0.06", "W 1.52 0.88 -0.06", "N 0.00 0.00 -1.25", "Si -1.44 2.52 3.04", "Si 1.46 -2.50 3.04", "Si 1.44 2.52 3.04", "Si -1.46 -2.50 3.04", "Si 2.90 -0.01 3.04", "Si -2.90 -0.01 3.04", "N -1.45 2.52 1.27", "N 1.46 -2.52 1.27", "N 2.91 -0.01 1.27", "N 1.45 2.52 1.27", "N -2.91 -0.01 1.27", "N -1.46 -2.52 1.27"], "next_states_found": [{"higher_by_eV": {"HSE06": 0.18}, "net_spin_μB": 1, "structure": "One Si lies 1.69 Å outwards from a site of Si, with 3 N at 2.02 Å and 1 Te at 2.91 Å. One Te lies 0.52 Å outwards from a site of N, with 3 W at 2.51 Å and 1 Si at 2.91 Å. From it, that site's other neighbours are 1 N at 3.02 Å. Those two sites are 1.74 Å apart, one above the other."}]}, {"charge": -1, "method": "HSE06", "net_spin_μB": 0, "structure": "One Si lies 1.67 Å outwards from a site of Si, with 3 N at 2.03 Å and 1 Te at 2.89 Å. One Te lies 0.51 Å outwards from a site of N, with 3 W at 2.52 Å and 1 Si at 2.89 Å. From it, that site's other neighbours are 1 N at 3.03 Å. Those two sites are 1.74 Å apart, one above the other.", "Bader_charges_e": ["Si +1.56", "Te -0.06"], "one_electron_levels_in_the_gap_eV": {"HSE06": ["0.15: filled, 43% on W, 39% on N, 10% on Te, 8% on Si"], "r²SCAN+rVV10 with spin–orbit coupling": ["0.18 (×2): filled"]}, "charge_correction_eV": 1.18, "nearest_atoms": ["Si 0.00 0.00 4.68", "Te 0.00 0.00 1.79", "N 0.00 1.81 3.76", "N 1.57 -0.91 3.76", "N -1.57 -0.91 3.76", "W 0.00 -1.74 -0.04", "W -1.51 0.87 -0.04", "W 1.51 0.87 -0.04", "N 0.00 0.00 -1.24", "Si -1.42 2.51 3.05", "Si 1.46 -2.48 3.05", "Si 2.88 -0.02 3.05", "Si 1.42 2.51 3.05", "Si -2.88 -0.02 3.05", "Si -1.46 -2.48 3.05", "N -1.45 2.53 1.27", "N 1.46 -2.52 1.27", "N 2.92 -0.01 1.27", "N 1.45 2.53 1.27", "N -2.92 -0.01 1.27", "N -1.46 -2.52 1.27"]}], "lowest_neutral_shapes_of_the_search": [{"method": "r²SCAN+rVV10, roughly, in the small cell", "above_the_lowest_eV": 0.0, "net_spin_μB": 1, "structure": "One Si lies 1.27 Å outwards from a site of Si, with 3 N at 1.86 Å and 1 Te at 2.57 Å. One Te lies 0.43 Å outwards from a site of N, with 3 W at 2.49 Å and 1 Si at 2.57 Å. From it, that site's other neighbours are 1 N at 2.98 Å. Those two sites are 1.73 Å apart, one above the other."}, {"method": "r²SCAN+rVV10, roughly, in the small cell", "above_the_lowest_eV": 0.15, "net_spin_μB": 1, "structure": "One Si lies 1.70 Å outwards from a site of Si, with 3 N at 2.01 Å and 1 Te at 2.92 Å. One Te lies 0.51 Å outwards from a site of N, with 3 W at 2.52 Å and 1 Si at 2.92 Å. From it, that site's other neighbours are 1 N at 3.03 Å. Those two sites are 1.73 Å apart, one above the other."}], "run_times": ["r²SCAN+rVV10 single point in our DFT code (112 atoms): 21 s on 4 vCPUs (AMD EPYC).", "r²SCAN+rVV10 rough relaxations of the search, up to eight in turn, in our DFT code, 16 runs (112 atoms): 89 to 13,046 s each on 4 vCPUs (AMD EPYC 9755).", "relaxations with a learned potential, and not DFT (112 atoms): 8 s on one shared H100.", "r²SCAN+rVV10 single point in our DFT code, 5 runs (252 atoms): 49 to 172 s each on 16 vCPUs (AMD EPYC, AMD EPYC 9755, Intel Xeon 6975P-C).", "r²SCAN+rVV10 relaxation in our DFT code, 6 runs (252 atoms): 211 to 513 s each on 16 vCPUs (AMD EPYC 9755).", "HSE06 single point in our DFT code (252 atoms): 15 s on one H200.", "HSE06 relaxation in our DFT code, 8 runs (252 atoms): 17 to 30 s each on one H100.", "r²SCAN+rVV10 relaxation in our DFT code, in which at least one calculation stopped for want of memory (252 atoms): 3,623 s on 16 vCPUs (AMD EPYC 9755).", "r²SCAN+rVV10 relaxation in our DFT code (252 atoms): 133 s on one H100.", "HSE06 search for a lower electronic state in our DFT code, 3 runs (252 atoms): 50 to 76 s each on one H100.", "r²SCAN+rVV10 search for a lower electronic state in our DFT code, 3 runs (252 atoms): 410 to 1,608 s each on 16 vCPUs (AMD EPYC 9755, Intel Xeon 6975P-C).", "screened hybrid single point in our DFT code (252 atoms): 31 s on one H200.", "screened hybrid single point with a search for a lower electronic state in our DFT code, 3 runs (252 atoms): 57 to 121 s each on one H100.", "rev-vdW-DF2 single point in our DFT code (252 atoms): 57 s on 16 vCPUs (AMD EPYC).", "rev-vdW-DF2 relaxation with a search for a lower electronic state in our DFT code, 3 runs (252 atoms): 132 to 455 s each on 16 vCPUs (AMD EPYC 9755, Intel Xeon 6975P-C).", "r²SCAN+rVV10 spin–orbit single point in our DFT code (252 atoms): 18 s on one H200.", "r²SCAN+rVV10 spin–orbit single point with a search for a lower electronic state in our DFT code, 3 runs (252 atoms): 27 to 44 s each on one H100."]}